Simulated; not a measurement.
{"formula": "Ca2LaIn3", "space_group": "Cmmm", "property": "plasma frequency and Fermi velocity", "method": {"name": "r²SCAN", "program": "The DFT code and BoltzTraP2 26.3.1", "known_error": "In our tests on 28 metals, its plasma frequencies missed the measured ones by 13% in the median and were mostly too high, most of all in the magnets Fe and FeSn, at 1.7 and 2.6 times the measured."}, "notes": ["BoltzTraP2 interpolated the bands from 707 irreducible k-points. The sums over the Fermi surface are at 300 K, without spin–orbit coupling. The plasma frequency is Drude's, unscreened. All electrons are taken to have one mean free path λ, which isn't calculated. Correlations that make electrons heavier are left out."], "values": {"plasma_frequency_eV": 3.53, "rms_fermi_velocity_1e5_m_per_s": 5.73, "resistivity_times_mean_free_path_1e-16_ohm_m2": 24.0, "lowest_plasma_frequency_eV": 3.38, "highest_plasma_frequency_eV": 3.61, "resistivity_times_mean_free_path_along_best_axis_1e-16_ohm_m2": 22.1, "resistivity_times_mean_free_path_along_worst_axis_1e-16_ohm_m2": 26.7}, "structure": {"cell": {"a": 5.474, "b": 16.49, "c": 7.78}, "sites": [["Ca", "2a", 0, 0, 0], ["Ca", "2d", 0, 0, 0.5], ["Ca", "4i", 0, 0.3316, 0], ["La", "4j", 0, 0.3398, 0.5], ["In", "4l", 0, 0.5, 0.2319], ["In", "8n", 0, 0.1665, 0.2401]], "relaxed_in": "r²SCAN", "starting_structure": "a calculated one from the Alexandria database"}, "ground_state": {"method": "r²SCAN", "program": "dft", "energy_above_hull_meV_per_atom": 6, "magnetic_order": "none"}, "notes_on_the_results": {"notes": ["The plasma frequency is 3.61 eV along b, 3.61 along c and 3.38 along a, with a root mean square of 3.53. On their own k-mesh, these sums have 0.42 states per eV and atom at the Fermi level.", "The resistivity times λ is 22.1 × 10⁻¹⁶ Ω m² along c, 23.6 along b and 26.7 along a, with a harmonic mean of 24.0."]}, "run_times": {"this_property": ["r²SCAN single point with band energies, 7 runs (12 atoms, 144 k-points): from 11 s (bands at 45 k-points) to 53 s (bands at 707 k-points) on 16 vCPUs (AMD EPYC), summing to 3.2 min.", "BoltzTraP2, band interpolation and Boltzmann transport, 4 runs (12 atoms): from 5 s (6 bands, 45 irreducible k-points) to 8 s (7 bands, 707 irreducible k-points) on 4 vCPUs (AMD EPYC), summing to 25 s.", "Together these used 54 vCPU-minutes."]}}